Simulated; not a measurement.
{"material": "amorphous SiO₂/largely crystalline HfO₂ with an oxide layer of 50% La and 50% Na, at 10.9×10¹⁴ cations/cm²", "family": "thinner and thicker dipole layers between amorphous silica and largely crystalline hafnia", "design": {"dopant": "Na", "codopant": "La", "share": 50, "cations": 12}, "added_cations_1e14_per_cm2": {"La": 5.44, "Na": 5.44}, "method": "Learned potentials made this structure. NEP89 quenched the two films, and PET-MAD relaxed them, and then, with every mass set to 25 u, melted the middle of the stack at 5000 K, held it at 3200 K for 4.5 ps, cooled it to 1400 K in 9 ps and then to 100 K, and relaxed it. r²SCAN at 500 eV (PAW, Γ point, dipole correction) then relaxed it for up to 12 steps, towards 0.12 eV/Å. Atoms tagged 0 stayed where the potentials put them, and those tagged 2 moved as one body. The undoped stacks' and crystalline oxides' values were calculated beforehand in the DFT code, with the same PAW files. A threshold shift is the vacuum step of a blank, which is the same stack with a layer of HfO₂, less this stack's. The blank's layer has as many cations as this one. What HSE06 adds to the blank is taken from a blank with eight. No cell was tested for whether bonds still join the silica to the hafnia.", "check_against_measurements": "At this dose the method failed its check. With La, Al and Y, mean shifts from the blank were 0.37 V off, where predicting no shift gives 0.29, though the three came out in the measured order. From the stack with no layer, which wasn't the check's zero, they were 0.20 V off. The measured values were interpolated or scaled from other doses, and the other elements and quantities are unchecked at this one. Measured with La alone, in other stacks: −55 mV for each 10¹⁴/cm² (Suarez-Segovia et al., IEEE Electron Device Letters), and −0.35 V from a cap of unknown dose (Sato et al., VLSI Symposium 2008). No measured shift was compared for Na.", "limits": "There is no silicon channel, gate metal or fixed charge, and the layer was put at the interface by hand. The potentials have no explicit long-range electrostatics. PET-MAD's energies favour large dipoles more than r²SCAN's do, so it probably exaggerates differences between layers. The slab's free faces can set its gap. The melt's height is fixed by an assumed volume for each oxide, which the added thickness mostly repeats.", "note": "This is one small glass. Its step scatters from glass to glass by 0.6 to 1.2 V, depending on the layer, so only the mean of many is a prediction. A state's shares are as the DFT code divides it among the atoms, and another division would give other shares.", "zero_of_the_shifts": "The blank only adds HfO₂ to HfO₂, which should shift nothing, yet its vacuum step lies 0.41 ± 0.05 V from that of the stack with no layer, for an unknown cause. So the zero of these shifts is unsure by about that much, and those from the blank were mostly more negative than the measured ones.", "threshold_shift_of_all_cells_V": {"mean": -1.613, "standard_error": 0.081, "cells": 126, "mean_from_the_stack_with_no_layer": -1.198}, "r2SCAN": {"vacuum_step_hafnia_less_silica_eV": -0.222, "slab_gap_eV": 4.245, "highest_filled_state_shares": {"O": 0.94, "Si": 0.01, "Hf": 0.01, "La": 0.02, "Na": 0.01}, "lowest_empty_state_shares": {"O": 0.63, "Si": 0.16, "Hf": 0.04, "La": 0.08, "Na": 0.09}, "threshold_shift_V": -1.803, "largest_force_left_eV_per_angstrom": 4.704, "dopants": {"La": {"effective_coordination_number": 5.21, "oxygen_bond_angstrom": 2.423, "share_of_its_oxygens_on_Si": 0.48, "share_of_its_oxygens_on_Hf": 0.52}, "Na": {"effective_coordination_number": 4.5, "oxygen_bond_angstrom": 2.379, "share_of_its_oxygens_on_Si": 0.83, "share_of_its_oxygens_on_Hf": 0.17}}, "Si_O_Si_bridges": 42, "oxygens_on_one_Si": 13, "O_O_bonds": 0}, "structure_from_the_learned_potentials": {"cell_angstrom": [10.5, 10.5, 30.0], "elements": "O Si Si Si O O O Si O O O O O O O Si O O Si Si O O Si O O Si O O Si O Si O Si O Si O O O Si O O O O O Si Si O O O Si O O O O Si O O Si O O O O O Si O Si O Si Si Si O O O O O Hf O Hf O O Hf Hf Hf Hf Hf O O O Hf O O O O Hf O Hf O O O O O O O O O O O O O Hf O Hf Hf O Hf Hf O O O O Hf Hf O O O Hf O O Hf O Hf Hf Hf O O O Hf O O O O Hf O O La Na La O O O Na La O La La O O Na O O Na O O O Na O La Na", "tags": "111010100110101011000100100011101000011111101111011010101000010100111010111121111111212121222221221212221222122122211111211122211122221122122121111111111111111111111111", "positions_angstrom": [[7.266, 6.914, 12.634], [6.783, 9.685, 10.416], [5.261, 7.412, 15.136], [6.634, 8.382, 7.454], [6.269, 1.596, 12.612], [3.826, 2.789, 8.769], [8.108, 10.098, 11.17], [9.465, 2.589, 8.222], [0.504, 2.255, 7.758], [0.608, 3.908, 12.369], [2.082, 6.118, 12.0], [0.215, 10.23, 7.716], [0.954, 7.942, 10.45], [9.564, 5.928, 6.034], [5.831, 0.531, 10.244], [0.152, 10.073, 6.08], [1.079, 8.226, 13.124], [7.767, 4.732, 11.196], [8.408, 1.641, 5.785], [4.251, 2.934, 7.229], [5.741, 6.997, 7.456], [9.66, 8.882, 14.88], [5.97, 5.375, 7.377], [7.142, 5.053, 6.313], [5.446, 5.952, 11.054], [5.689, 0.572, 6.047], [8.088, 7.968, 6.911], [10.138, 7.206, 8.345], [0.39, 9.449, 13.988], [1.408, 1.728, 17.233], [6.324, 4.711, 10.426], [8.391, 1.663, 7.42], [2.928, 2.41, 10.077], [6.766, 9.087, 8.896], [2.854, 0.858, 6.093], [1.548, 0.157, 5.421], [4.211, 0.313, 5.377], [1.724, 1.277, 9.841], [10.393, 6.878, 9.88], [6.769, 7.937, 15.213], [5.758, 3.243, 10.709], [9.454, 3.033, 14.159], [2.463, 3.824, 10.629], [4.683, 4.481, 6.93], [8.419, 6.023, 11.946], [1.902, 7.765, 11.786], [5.894, 8.63, 11.334], [9.349, 2.288, 9.785], [3.076, 2.492, 6.168], [10.292, 4.335, 13.748], [0.456, 5.365, 10.097], [6.43, 4.784, 8.813], [9.058, 6.966, 10.799], [9.149, 4.119, 7.825], [5.734, 7.196, 12.1], [2.651, 0.53, 7.703], [3.221, 8.564, 11.555], [9.586, 7.378, 6.812], [9.504, 0.503, 5.386], [8.792, 3.213, 5.386], [6.974, 1.133, 5.196], [3.817, 1.656, 11.218], [6.045, 9.573, 6.541], [5.446, 1.761, 11.239], [5.433, 1.809, 7.084], [8.686, 4.574, 6.332], [1.473, 9.921, 15.104], [5.97, 1.495, 14.295], [1.412, 4.83, 11.296], [1.196, 0.878, 8.337], [6.23, 2.94, 14.946], [10.424, 8.464, 5.914], [8.435, 2.709, 21.13], [3.316, 2.712, 19.159], [1.471, 2.621, 21.052], [8.273, 6.519, 18.65], [10.223, 1.309, 22.988], [3.233, 4.076, 20.661], [4.99, 7.906, 21.163], [8.562, 5.167, 20.329], [4.958, 1.357, 19.407], [10.286, 4.078, 20.583], [10.087, 8.966, 20.712], [6.767, 9.23, 20.659], [6.723, 5.088, 24.377], [1.525, 8.147, 21.058], [4.974, 9.04, 24.741], [5.046, 2.677, 21.096], [4.974, 7.672, 23.271], [3.333, 5.405, 19.034], [3.218, 3.838, 22.791], [6.722, 6.556, 22.982], [10.226, 3.838, 22.794], [10.222, 5.087, 24.38], [3.22, 1.309, 22.986], [8.39, 1.346, 19.322], [4.97, 3.791, 24.742], [1.475, 9.037, 24.743], [6.584, 7.863, 19.087], [10.222, 6.557, 22.987], [4.315, 8.626, 15.696], [1.474, 3.79, 24.754], [1.472, 0.98, 24.804], [8.472, 0.983, 24.802], [5.008, 10.399, 20.904], [8.469, 6.235, 24.8], [6.73, 3.836, 22.794], [4.974, 0.981, 24.796], [5.001, 5.199, 21.009], [4.973, 2.422, 23.27], [6.73, 9.085, 22.788], [1.529, 1.546, 19.192], [1.472, 7.672, 23.268], [1.471, 6.234, 24.801], [8.473, 7.674, 23.269], [1.583, 6.618, 19.152], [10.11, 2.57, 19.139], [8.546, 8.029, 17.339], [8.558, 10.38, 20.711], [0.338, 4.998, 18.698], [10.222, 10.334, 24.374], [3.356, 9.202, 20.66], [8.775, 0.675, 17.463], [6.42, 5.341, 18.9], [3.224, 6.558, 22.986], [6.725, 10.337, 24.373], [10.225, 9.086, 22.787], [6.685, 0.094, 19.114], [6.783, 4.039, 20.632], [8.358, 7.908, 21.177], [1.472, 2.425, 23.277], [8.474, 2.426, 23.275], [3.222, 10.333, 24.373], [8.478, 3.792, 24.752], [3.092, 0.177, 19.26], [1.496, 5.227, 20.902], [3.221, 5.086, 24.378], [6.726, 1.308, 22.983], [0.416, 10.33, 19.451], [4.974, 6.234, 24.804], [8.476, 9.04, 24.744], [4.938, 6.593, 19.56], [3.222, 9.085, 22.786], [3.382, 7.918, 19.158], [6.097, 4.117, 16.806], [9.202, 1.034, 15.169], [0.038, 9.12, 17.173], [10.128, 7.518, 19.316], [7.084, 0.414, 14.764], [9.359, 5.593, 13.176], [3.848, 9.515, 13.422], [6.85, 9.692, 16.834], [6.77, 2.687, 19.067], [10.353, 3.739, 16.913], [3.279, 0.312, 16.306], [5.014, 5.992, 15.883], [4.452, 0.958, 14.429], [3.686, 9.85, 9.888], [10.333, 0.172, 13.083], [4.863, 7.265, 13.462], [2.296, 6.595, 15.367], [0.626, 4.907, 14.989], [8.361, 5.145, 17.12], [1.394, 7.302, 17.308], [7.841, 9.133, 13.45], [5.071, 1.179, 17.386], [9.104, 1.643, 11.909], [8.704, 6.804, 15.296]]}, "structure_after_r2SCAN": {"cell_angstrom": [10.5, 10.5, 30.0], "elements": "O Si Si Si O O O Si O O O O O O O Si O O Si Si O O Si O O Si O O Si O Si O Si O Si O O O Si O O O O O Si Si O O O Si O O O O Si O O Si O O O O O Si O Si O Si Si Si O O O O O Hf O Hf O O Hf Hf Hf Hf Hf O O O Hf O O O O Hf O Hf O O O O O O O O O O O O O Hf O Hf Hf O Hf Hf O O O O Hf Hf O O O Hf O O Hf O Hf Hf Hf O O O Hf O O O O Hf O O La Na La O O O Na La O La La O O Na O O Na O O O Na O La Na", "tags": "111010100110101011000100100011101000011111101111011010101000010100111010111121111111212121222221221212221222122122211111211122211122221122122121111111111111111111111111", "positions_angstrom": [[7.068, 7.171, 12.187], [6.914, 9.837, 10.339], [5.518, 7.417, 15.081], [6.634, 8.382, 7.454], [6.485, 1.641, 12.404], [3.826, 2.789, 8.769], [8.301, 10.028, 11.077], [9.465, 2.589, 8.222], [0.504, 2.255, 7.758], [0.297, 3.941, 12.179], [2.076, 5.874, 12.027], [0.215, 10.23, 7.716], [1.359, 7.748, 10.297], [9.564, 5.928, 6.034], [6.24, 0.825, 9.994], [0.152, 10.073, 6.08], [1.604, 8.38, 12.849], [7.68, 4.881, 11.089], [8.408, 1.641, 5.785], [4.251, 2.934, 7.229], [5.741, 6.997, 7.456], [10.025, 8.896, 14.608], [5.97, 5.375, 7.377], [7.142, 5.053, 6.313], [5.286, 6.125, 10.864], [5.689, 0.572, 6.047], [8.088, 7.968, 6.911], [10.138, 7.206, 8.345], [0.766, 9.504, 13.76], [1.658, 1.689, 16.991], [6.203, 4.861, 10.413], [8.391, 1.663, 7.42], [2.992, 2.262, 10.071], [6.766, 9.087, 8.896], [2.854, 0.858, 6.093], [1.548, 0.157, 5.421], [4.211, 0.313, 5.377], [1.737, 1.189, 9.85], [10.59, 6.813, 9.824], [7.106, 7.676, 15.099], [5.546, 3.44, 10.794], [9.421, 3.025, 14.103], [2.448, 3.56, 10.806], [4.683, 4.481, 6.93], [8.285, 6.176, 11.864], [2.245, 7.461, 11.657], [5.799, 9.046, 11.272], [9.377, 2.288, 9.777], [3.076, 2.492, 6.168], [10.106, 4.394, 13.621], [0.655, 5.281, 9.89], [6.43, 4.784, 8.813], [9.377, 6.936, 10.891], [9.149, 4.119, 7.825], [5.359, 7.498, 11.861], [2.651, 0.53, 7.703], [3.82, 7.83, 11.423], [9.586, 7.378, 6.812], [9.504, 0.503, 5.386], [8.792, 3.213, 5.386], [6.974, 1.133, 5.196], [3.999, 1.413, 11.047], [6.045, 9.573, 6.541], [5.601, 1.852, 11.079], [5.433, 1.809, 7.084], [8.686, 4.574, 6.332], [1.874, 9.926, 14.877], [6.211, 1.463, 14.07], [1.372, 4.665, 11.206], [1.196, 0.878, 8.337], [6.41, 2.914, 14.72], [10.424, 8.464, 5.914], [8.677, 2.752, 20.866], [3.507, 2.746, 18.974], [1.703, 2.659, 20.816], [8.52, 6.541, 18.426], [10.478, 1.369, 22.717], [3.48, 4.137, 20.42], [5.235, 7.968, 20.871], [8.846, 5.208, 20.073], [5.196, 1.467, 19.181], [10.563, 4.09, 20.326], [10.356, 8.957, 20.444], [7.001, 9.283, 20.368], [6.978, 5.148, 24.105], [1.79, 8.176, 20.828], [5.229, 9.1, 24.47], [5.302, 2.746, 20.831], [5.229, 7.732, 22.999], [3.609, 5.407, 18.763], [3.473, 3.898, 22.52], [6.977, 6.616, 22.711], [10.481, 3.898, 22.522], [10.477, 5.147, 24.108], [3.476, 1.369, 22.714], [8.589, 1.409, 19.047], [5.225, 3.851, 24.47], [1.73, 9.097, 24.471], [6.831, 7.925, 18.786], [10.477, 6.617, 22.715], [4.904, 8.788, 15.806], [1.73, 3.85, 24.482], [1.727, 1.04, 24.532], [8.727, 1.043, 24.531], [5.252, 10.459, 20.646], [8.724, 6.295, 24.529], [6.985, 3.896, 22.522], [5.229, 1.041, 24.524], [5.25, 5.275, 20.756], [5.228, 2.482, 22.998], [6.985, 9.145, 22.516], [1.775, 1.564, 18.95], [1.727, 7.732, 22.997], [1.726, 6.294, 24.529], [8.728, 7.734, 22.997], [1.842, 6.581, 18.894], [10.365, 2.529, 18.934], [8.908, 8.094, 17.145], [8.818, 10.38, 20.336], [0.684, 4.894, 18.431], [10.478, 10.394, 24.102], [3.597, 9.248, 20.374], [9.033, 0.845, 17.185], [6.685, 5.394, 18.669], [3.479, 6.618, 22.715], [6.98, 10.397, 24.101], [10.48, 9.146, 22.515], [6.867, 0.157, 18.79], [7.052, 4.121, 20.388], [8.592, 7.948, 20.895], [1.727, 2.485, 23.006], [8.73, 2.486, 23.004], [3.477, 10.393, 24.101], [8.733, 3.852, 24.481], [3.416, 0.215, 18.908], [1.75, 5.281, 20.658], [3.476, 5.146, 24.106], [6.981, 1.368, 22.712], [0.797, 10.279, 19.215], [5.229, 6.294, 24.532], [8.731, 9.1, 24.472], [5.181, 6.638, 19.284], [3.477, 9.145, 22.514], [3.596, 7.932, 18.906], [6.226, 4.031, 16.61], [9.466, 0.954, 14.968], [0.44, 9.11, 16.937], [10.427, 7.464, 19.094], [7.354, 0.386, 14.48], [9.071, 5.634, 13.184], [3.802, 9.46, 13.368], [7.19, 9.582, 16.583], [7.022, 2.77, 18.837], [10.44, 3.606, 16.683], [3.63, 0.399, 16.174], [5.045, 6.021, 15.777], [4.703, 0.906, 14.193], [3.962, 9.628, 9.969], [10.729, 0.254, 12.892], [4.933, 7.436, 13.498], [2.608, 6.113, 15.365], [0.581, 4.959, 14.762], [8.647, 5.154, 16.957], [1.669, 7.254, 17.028], [8.021, 9.008, 13.279], [5.248, 1.695, 17.132], [9.18, 1.598, 11.89], [9.137, 6.759, 15.23]]}, "run_times": ["melt and quench of 2 cells with the learned potential PET-MAD, 64 runs (168 atoms): 3,001 to 10,819 s each on 4 vCPUs (AMD EPYC, Intel Xeon).", "r²SCAN relaxation, 126 runs (168 atoms): 140 to 1,086 s each on 16 vCPUs (AMD EPYC, Intel Xeon).", "HSE06 single point, 4 runs (168 atoms): 629 to 934 s each on 16 vCPUs (AMD EPYC, Intel Xeon)."]}